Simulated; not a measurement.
{"formula": "TlMnRhSe3", "space_group": "Cmcm", "property": "refractive index and optical absorption", "method": {"name": "r²SCAN by independent particles, moved to HSE06's gap, without excitons, local fields, phonons or spin–orbit coupling", "program": "dft", "known_error": "Our tests don't cover a spectrum that fails its checks."}, "notes": ["HSE06 can hold up moments and open a false gap in a compound that is really a metal, as many with one d electron or a mixed valence are.", "The remaining notes are on the crystal's structure and ground state.", "r²SCAN can choose the wrong magnetic order, or give one to a crystal that really has none."], "caution": "Some of these results are doubtful; see the notes after them.", "values": {"refractive_index_at_589_nm": null, "onset_of_direct_absorption_at_1_per_μm_eV": null}, "structure": {"cell": {"a": 3.851, "b": 14.52, "c": 9.814}, "sites": [["Tl", "4c", 0, 0.2434, 0.25], ["Mn", "4c", 0, 0.5351, 0.25], ["Rh", "4a", 0, 0, 0], ["Se", "4c", 0, 0.9319, 0.25], ["Se", "8f", 0, 0.3845, 0.5314]], "relaxed_in": "r²SCAN", "starting_structure": "a calculated one from the Open Quantum Materials Database"}, "ground_state": {"method": "r²SCAN", "program": "dft", "energy_above_hull_meV_per_atom": 77, "magnetic_order": "antiferromagnetic"}, "notes_on_the_results": {"notes": ["The unshifted direct gap is under 0.15 eV. The dipoles grow as one over that gap, and a shift doesn't shrink them, so the absorption near the edge can be far too high. So none of the figures in these notes is given as a value.", "Optical spectrum by independent particles, in the DFT code with r²SCAN, without excitons, local fields, phonons or spin–orbit coupling. Every transition is moved up by 0.48 eV, which makes the least direct gap 0.58 eV, as in HSE06. The band gap in HSE06 is 0.51 eV, and without phonons nothing is absorbed between the two.", "The transition across r²SCAN's least direct gap is weak: its Kane energy 2|p|²/m is 0.50 eV, as a mean over polarisations (0.00 along a, 0.00 along b and 1.5 along c). The first one at that point whose mean Kane energy is 1 eV or more lies 1.58 eV higher. But absorption is strong just above that gap, from transitions at other k-points, so this one doesn't describe the edge, which is given no Kane energy.", "Averaged over polarisations, absorption reaches 1 per μm (10⁴ cm⁻¹) at 0.58 eV, which is 0.07 eV above the band gap of 0.51 eV, and 10 per μm at 0.61 eV. At 589 nm (2.10 eV) it is 36 per μm.", "Some polarisation reaches 1 per μm at 0.58 eV, and at 0.73 eV all of them do, a spread of 0.15 eV. By axis, it is first reached at 0.73 eV along a, 0.71 eV along b and 0.58 eV along c.", "Up to 8 eV, the mean ε₂, smoothed by 0.1 eV, has peaks of 22 at 0.7 eV, 13 at 2.3 eV and 9.9 at 4.9 eV.", "With the ions held, the mean permittivity is 23.41 in the static limit, for a long-wave index of 4.84 and a birefringence of 2.728. At 589 nm the mean refractive index is 3.70 (4.53 along a, 3.95 along b and 2.57 along c), with a birefringence of 1.984. That photon's energy lies above the direct gap, so the index there is the real part of a complex one, and can change fast with the wavelength. The mean index doesn't rise from 656 nm to 486, where it is 3.73 and 3.24, so it has no Abbe number.", "Sunlight (AM1.5G) offers 66.6 mA/cm² above the band gap of 0.51 eV, of which a film 500 nm thick on a mirror, with no reflection at its front, absorbs 63.4 by direct transitions. With only the radiative loss of a perfect absorber with that gap, the film's efficiency would be 14.4%.", "The shift exceeds the gap that it corrects, so the strength of the absorption near the edge is uncertain. In a magnet one shift for all transitions is crude, and those within an ion's own shell, which colour many such crystals, are missing. Its magnetic order, with its orbitals, has less symmetry than the given structure, and so adds to any difference between polarisations. Domains, or warmth, would average that part out. With Tl, spin–orbit coupling could lower the edge by anything from almost nothing to about 1.2 eV, and no value from this spectrum is corrected for that. If p, d or f levels of Tl form a band edge, spin–orbit coupling mixes them, which can brighten a weak or forbidden transition, though not one that parity forbids, and can shrink the spread between polarisations.", "The order of its spins splits polarisations that the given structure makes alike, so the spread of the onsets is unsure, and the birefringence may owe something to that order.", "The remaining notes are on the crystal's structure and ground state.", "In its magnetic order, a distortion shifts atoms by up to 0.01 Å, which is averaged out in the structure that is given.", "The ground state's band edges weren't searched for again with spin–orbit coupling, so its gap with that may be too wide.", "Calculated moments can open a gap as narrow as this crystal's in one that is really a metal, as r²SCAN's do in TaSe₂, though a real gap may also be wider."]}, "run_times": {"this_property": ["HSE06 single point with band energies, 5 runs (24 atoms, 20 k-points, spin-polarised): from 95 s (bands at 10 k-points) to 2.9 min (bands at 9 k-points) on 32 vCPUs (Intel Xeon), summing to 10 min.", "PBEsol+U single point, 2 runs (24 atoms, 6 k-points, spin-polarised): 11 to 15 s each on 4 vCPUs (Intel Xeon).", "PBEsol+U search for the lowest filling of the orbitals (24 atoms, 6 k-points, spin-polarised, light settings): 5.4 min on 4 vCPUs (Intel Xeon).", "r²SCAN single point with independent-particle optics (24 atoms, 168 k-points, 84-point k-mesh for the optics, 328 bands, k·p interpolation between the k-points, spin-polarised): 5.6 min on 16 vCPUs (Intel Xeon).", "r²SCAN single point with independent-particle optics (24 atoms, 168 k-points, 1 k-point for the optics, 70 empty bands, spin-polarised): 2.5 min on 16 vCPUs (Intel Xeon).", "Together these used 7.9 vCPU-hours."]}}